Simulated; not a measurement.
{"formula": "LaAc2NpO8", "space_group": "P2/m", "property": "refractive index and optical absorption", "method": {"name": "r²SCAN by independent particles, moved to HSE06's gap, without excitons, local fields, phonons or spin–orbit coupling", "program": "dft", "known_error": "In our tests on 54 crystals with direct gaps over 1.2 eV, it missed the refractive index measured below the gap by 3% on average, while Abbe numbers were about a quarter too high, and absorption near the edge was often only half the measured."}, "notes": ["The onsets share the error of HSE06's gap. In our three tests on gaps that end in an empty f level, HSE06 without spin–orbit coupling lay 0 to 1.1 eV above the measured optical gap.", "Coordinates of k are in the reciprocal axes of the conventional cell.", "The remaining notes are on the crystal's structure and ground state.", "Where empty 5f levels set the gap, that in r²SCAN can be far narrower than a hybrid functional's, and we haven't tested it against measurement.", "With spin–orbit coupling a gap in r²SCAN is usually too narrow, so it needn't be nearer the real one than the gap without."], "caution": "Some of these results are doubtful; see the notes after them.", "structure": {"cell": {"a": 4.125, "b": 7.855, "c": 5.775, "beta": 95.41}, "sites": [["La", "1a", 0, 0, 0], ["Ac", "2l", 0.5, 0.2498, 0.5], ["Np", "1b", 0, 0.5, 0], ["O", "2m", 0.4948, 0, 0.2499], ["O", "2n", 0.4179, 0.5, 0.2013], ["O", "4o", 0.0451, 0.2919, 0.7785]], "relaxed_in": "r²SCAN", "starting_structure": "a calculated one from the Alexandria database"}, "values": {"refractive_index_at_long_wavelengths": 2.29, "electronic_permittivity": 5.24, "refractive_index_at_589_nm": 2.48, "refractive_index_at_589_nm_by_polarisation": {"at 34° from c": 2.4, "along b": 2.49, "at 39° from a": 2.55}, "birefringence_at_long_wavelengths": 0.155, "birefringence_at_589_nm": 0.149, "abbe_number": null, "onset_of_direct_absorption_at_1_per_μm_eV": 2.44, "onset_above_band_gap_eV": 0.32, "onset_of_direct_absorption_at_10_per_μm_eV": 3.0, "direct_absorption_at_589_nm_per_μm": 0, "efficiency_of_an_ideal_solar_cell_0.5_μm_thick_by_direct_absorption_percent": 12.0}, "ground_state": {"method": "r²SCAN", "program": "dft", "energy_above_hull_meV_per_atom": 27, "magnetic_order": "none"}, "notes_on_the_results": {"notes": ["Every transition is moved up by 1.25 eV, which makes the least direct gap 2.31 eV, as in HSE06. The band gap in HSE06 is 2.12 eV, and without phonons nothing is absorbed between the two.", "The transition across r²SCAN's least direct gap, at a point near k = (0.44, 0.03, −0.06), is forbidden or nearly so: its Kane energy 2|p|²/m is under 0.01 eV. No transition at that point up to 3.0 eV higher has a mean Kane energy of 1 eV.", "Some polarisation reaches 1 per μm at 2.43 eV, and at 2.51 eV all of them do, a spread of 0.08 eV. The first polarisation lies along b and the last along c, 90° apart.", "Up to 9 eV, the mean ε₂, smoothed by 0.1 eV, has peaks of 4.0 at 3.8 eV and 4.1 at 6.8 eV.", "The mean index rises by 0.2860 from 656 to 486 nm, for an Abbe number of 5.2, which doesn't count, since the crystal absorbs at or near those wavelengths.", "Sunlight (AM1.5G) offers 12.1 mA/cm² above the band gap of 2.12 eV, of which a film 500 nm thick on a mirror, with no reflection at its front, absorbs 7.2 by direct transitions. With only the radiative loss of a perfect absorber with that gap, a film's efficiency would be 12.0%. That is as uncertain as the absorption near the edge.", "The shift exceeds the gap that it corrects, so the strength of the absorption near the edge is uncertain. With an empty 5f shell, the real absorption can begin far under HSE06's gap. UO₃'s begins about 1 eV under it (Wei et al., Chem. Sci. 16, 6744, 2025), and uranyl salts absorb from 2.5 eV (Skrodzki et al., Sci. Rep. 8, 11629, 2018), though our HSE06 gives UO₂F₂ a gap of 5.0 eV. If p, d or f levels of Np form a band edge, spin–orbit coupling mixes them, which can brighten a weak or forbidden transition, though not one that parity forbids, and can shrink the spread between polarisations. r²SCAN misplaces the f levels of La and Np, so the transitions from or to them are unreliable.", "Spin–orbit coupling, which is left out, narrows the least direct gap by 0.21 eV, and may move the onsets by as much. The absorption at 589 nm could then be much stronger."]}, "run_times": {"this_property": ["HSE06 single point with band energies (12 atoms, 84 k-points, bands at 9 k-points): 14 min on 16 vCPUs (Intel Xeon).", "r²SCAN single point with independent-particle optics, 2 runs (12 atoms, 180 k-points): 32 s (1 k-point for the optics, 65 empty bands) and 6.4 min (88 empty bands, k·p interpolation between the k-points) on 4 vCPUs (AMD EPYC).", "Together these used 4.2 vCPU-hours."]}}